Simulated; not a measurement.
{"formula": "LaGaO3", "space_group": "Pnma", "property": "the elastic constants, and the bulk, shear and Young's moduli", "method": {"name": "small strains, starting from the crystal as relaxed in revTPSS", "program": "VASP 6.6.1", "run_in": "revTPSS", "as_run": ["VASP strained the relaxed crystal, in revTPSS."], "in_general": "The cell is strained slightly along each independent direction, its atoms are relaxed, and the elastic constants are read from the stresses, in the ground state's own method and magnetic order. The moduli are Hill's means for a dense polycrystal at 0 K. They say how a perfect crystal gives at first, and nothing of when it yields or breaks. Our DFT code, VASP or ABINIT gives the forces and stresses, and our own scripts fit the constants to them. Outside our DFT code they also relax the atoms, and they correct VASP's stress for its cutoff."}, "notes": ["VASP strained the relaxed crystal, in revTPSS."], "values": {"bulk_modulus_in_GPa": 172, "shear_modulus_in_GPa": 82, "Young's_modulus_in_GPa": 212}, "structure": {"cell": {"a": 5.514, "b": 7.8, "c": 5.539}, "sites": [["La", "4c", 0.0224, 0.25, 0.4942], ["Ga", "4a", 0, 0, 0], ["O", "4c", -0.0088, 0.25, 0.9294], ["O", "8d", 0.2246, 0.538, 0.7253]], "relaxed_in": "revTPSS", "starting_structure": "a measured one from the Crystallography Open Database"}, "notes_on_the_results": {"notes": ["Elastic constants in GPa (atoms relaxed under strains of about 1%, x along a and y in the plane of a and b): C₁₁ = 270, C₁₂ = 99.2, C₁₃ = 117, C₂₂ = 260, C₂₃ = 144, C₃₃ = 312, C₄₄ = 94.3, C₅₅ = 72.3, C₆₆ = 86.3.", "A polycrystal, by Hill's mean: bulk modulus 172 GPa, shear modulus 82.0 GPa, Young's modulus 212 GPa, Poisson's ratio 0.29."]}, "run_times": {"this_calculation": ["The learned potential PET-OMat, finite-difference Hessian to precondition DFT's relaxation, 7 runs (20 atoms): 9 to 11 s each on 4 vCPUs, summing to 69 s.", "VASP, revTPSS relaxation in a fixed cell for the elastic constants, 7 runs (20 atoms, 72 k-points): from 7.1 min (2 steps) to 2.7 h (6 steps) on 16 vCPUs, summing to 9.6 h.", "Together these used 154 vCPU-hours."]}}